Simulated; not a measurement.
{"formula": "TaSnSb", "space_group": "Fddd", "property": "Mössbauer parameters", "of": {"nucleus": "121Sb"}, "method": {"name": "r²SCAN", "program": "dft", "known_error": "In our tests its isomer shifts missed 16 measured ones by 0.5 mm/s on average, and its quadrupole couplings missed 83 measured ones of various elements, three of them Sb's, by 10% in the median."}, "notes": ["The parameters are for atoms at rest. Velocities are for the γ ray of 37.13 keV. The coupling is eQVzz, for the ground level's tabulated quadrupole moment Q of −543 mb (Stone, IAEA, INDC(NDS)-0833, 2021).", "The isomer shift is against InSb, from the density at the nucleus by a straight line that is fitted to the measured shifts of 16 sites. In our tests that line put InSb itself at +0.47 mm/s, and not at zero. How well it ranks similar crystals hasn't been tested.", "Spin–orbit coupling is left out, which can move the gradients at and beside Ta, Sn and Sb. In our tests it moved some heavy elements' by next to nothing, and Bi's in Bi₂Se₃ by over half.", "Where the asymmetry is near 1, the signs and Vzz's axis say little.", "The remaining notes are on the crystal's structure and ground state.", "r²SCAN puts grey tin, the reference for Sn, about 0.1 eV per atom too far below white tin, the metal (against the real difference in Mehl et al., arXiv:2010.07168). So a metal's formation energy can be about 0.1 eV too high for each Sn atom, as our fit to measured intermetallics also finds, with a wide scatter. That changes its energy above the hull only where elemental Sn is a competing phase."], "structure": {"origin_choice": 2, "cell": {"a": 5.524, "b": 9.858, "c": 19.448}, "sites": [["Ta", "16g", 0.125, 0.125, 0.2515], ["Sn", "16f", 0.125, 0.2937, 0.125], ["Sb", "16g", 0.125, 0.125, 0.5504]], "relaxed_in": "r²SCAN", "starting_structure": "a calculated one from the Alexandria database"}, "values": {"sites": {"Sb": {"isomer_shift_mm_per_s": 0.18, "quadrupole_coupling_mm_per_s": 5.71, "Vzz_1e21_V_per_m2": -13.0, "asymmetry": 0.96, "Vzz_axis": "at 90° to its shortest bond (to Sb)"}}}, "ground_state": {"method": "r²SCAN", "program": "dft", "energy_above_hull_meV_per_atom": 55, "magnetic_order": "none"}, "notes_on_the_results": {"notes": ["By Löwdin's projections, Sb's valence shell holds 1.61 s and 3.31 p electrons, of which the p orbital along the axis of Vzz holds 1.17 electrons, and the two across it 1.07 each on average. These counts move charge from anions to cations, so they compare only between sites with like neighbours, and to about 0.03 electron. In our tests an imbalance of under 0.2 electron followed the gradient poorly. In a few test crystals an s electron was worth about −19 mm/s of shift, and a p electron +1."]}, "run_times": {"this_property": ["r²SCAN single point with electric field gradients (12 atoms, 768 k-points): 16 s on 16 vCPUs (AMD EPYC).", "r²SCAN single point with electric field gradients (12 atoms, 324 k-points): 34 s on 4 vCPUs (AMD EPYC).", "r²SCAN single point (12 atoms, 324 k-points): 45 s on 4 vCPUs (AMD EPYC).", "Together these used 9.5 vCPU-minutes."]}}